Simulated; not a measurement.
{"formula": "Na2Cu2TeO6", "space_group": "C2/m", "property": "magnetic ground state among collinear orders", "method": {"name": "r²SCAN", "program": "dft", "known_error": "On insulators without a U in our tests, it told rightly whether a magnet has a net moment or is an antiferromagnet in 124 of 135, missed measured ordered moments by 0.4 μB on average, and gave an order to 9 of 22 that really have none. Its competing phases and elements may have used one too. Put on one zero, their energies agreed within 0.13 meV per atom in nine of ten, but about one magnetic run in fifty ended in another state."}, "notes": ["The moments are spins alone, and a site's is that within a sphere whose radius is about 0.4 of its atom's shortest bond.", "A label such as O1 counts that element's sites, in the structure's order.", "The values with spin–orbit coupling rest on a further run, with no atom moved and the spins started along c. All the others leave it out."], "caution": "Some of these results are doubtful; see the notes after them.", "structure": {"cell": {"a": 5.77, "b": 8.647, "c": 5.942, "beta": 114.51}, "sites": [["Na", "4g", 0, 0.1851, 0], ["Cu", "4h", 0, 0.3355, 0.5], ["Te", "2c", 0, 0, 0.5], ["O", "4i", 0.2438, 0, 0.34], ["O", "8j", 0.1895, 0.164, 0.7156]], "relaxed_in": "r²SCAN", "starting_structure": "a measured one from the Crystallography Open Database"}, "values": {"magnetic_order": "antiferromagnetic", "kind_of_order_is_decided_in_this_method": true, "net_moment_μB_per_formula_unit": 0.0, "site_moments_μB": {"Cu": [0.65, -0.65], "O1": [0.13, -0.13], "O2": [0.08, -0.08]}, "with_spin_orbit": {"sizes_of_spin_moments_μB": {"Cu": 0.65}}, "without_it_on_the_same_k_points": {"sizes_of_spin_moments_μB": {"Cu": 0.65}}, "list_of_orders": [{"order": "the ground state's order (spins opposed in none of the Cu–Cu pairs at 2.85 Å, half at 3.24 Å and none at 5.94 Å)", "energy_meV_per_magnetic_atom": -15.3}, {"order": "spins opposed in none of the Cu–Cu pairs at 2.85 Å, half at 3.24 Å and all at 5.94 Å", "energy_meV_per_magnetic_atom": -15.2}, {"order": "spins opposed in all of the Cu–Cu pairs at 2.85 Å, all at 3.24 Å and all at 5.94 Å", "energy_meV_per_magnetic_atom": -10.4}, {"order": "spins opposed in all of the Cu–Cu pairs at 2.85 Å, all at 3.24 Å and none at 5.94 Å", "energy_meV_per_magnetic_atom": -10.3}, {"order": "parallel spins", "energy_meV_per_magnetic_atom": 0}]}, "ground_state": {"method": "r²SCAN", "program": "dft", "energy_above_hull_meV_per_atom": 0}, "notes_on_the_results": {"notes": ["By their coarse meshes of k-points, the list's energies can be several meV off.", "Spins are parallel out to 2.85 Å, and opposed in half of the Cu–Cu pairs at 3.24 Å. The spins form (110) layers 1.5 to 3.0 Å apart, two up and two down.", "This is the lowest state found from 13 collinear starts. The list's distances and energies, per Cu, are from rougher runs with fewer k-points, on the structure relaxed from parallel spins. With the full k-points, and relaxed only where that promised a gain, this state lies 15.3 meV per Cu below parallel spins. Relaxing this order promised next to no gain, so its structure is the one to which the parallel start relaxed. The list leaves out further states, from −8.6 up.", "Without a U, the gap in r²SCAN of a compound with moments on an open d shell can be several times too narrow."]}}